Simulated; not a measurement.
{"formula": "Ba3Zr2S7", "space_group": "P4_2/mnm", "property": "relaxed structure and formation energy", "method": {"name": "r²SCAN+rVV10", "program": "dft", "known_error": "On compounds with a large volume per atom in our tests, it missed measured formation enthalpies by 0.06 eV per atom and volumes by 1.7% on average. Its competing phases and elements may have used any of our builds. Put on one zero, their energies agreed within 0.13 meV per atom in nine of ten, but about one magnetic run in fifty ended in another state."}, "notes": ["A learned potential took the relaxation's first steps, and DFT finished it. No distortion of lower symmetry was looked for, except any that an order of spins or orbitals brings, so the crystal may be unstable against one.", "The hull is built from a list of measured and predicted phases of these elements, in the same method. Most of those were relaxed by a learned potential and then loosely by DFT, which in a few left the potential's cell as it was.", "In our tests the cohesive energies of 22 transition metals missed by 0.4 eV per atom on average, and a compound carries its elements' errors in proportion.", "A label such as Ba1 counts that element's sites, in the structure's order.", "The formation energy is relative to bcc Ba, ω-Zr (lower in r²SCAN+rVV10 than its usual form) and orthorhombic S₈."], "caution": "Some of these results are doubtful; see the notes after them.", "structure": {"cell": {"a": 7.094, "c": 25.373}, "sites": [["Ba", "4f", 0.2455, 0.2455, 0], ["Ba", "8j", 0.2624, 0.2624, 0.1813], ["Zr", "8j", 0.2506, 0.2506, 0.4002], ["S", "4e", 0, 0, 0.1111], ["S", "4e", 0, 0, 0.4176], ["S", "4g", 0.2087, 0.7913, 0], ["S", "8h", 0, 0.5, 0.0956], ["S", "8j", 0.2174, 0.2174, 0.3019]], "relaxed_in": "r²SCAN+rVV10", "before_relaxation": {"source": "a measured one from the Crystallography Open Database", "space_group": "P4_2/mnm", "cell": {"a": 7.057, "c": 25.371}, "sites": [["Ba", "4f", 0.2462, 0.2462, 0], ["Ba", "8j", 0.2605, 0.2605, 0.1815], ["Zr", "8j", 0.2503, 0.2503, 0.4002], ["S", "4e", 0, 0, 0.1089], ["S", "4e", 0, 0, 0.4159], ["S", "4g", 0.2141, 0.7859, 0], ["S", "8h", 0, 0.5, 0.0955], ["S", "8j", 0.2218, 0.2218, 0.302]]}}, "values": {"formation_energy_eV_per_atom": -2.214, "energy_above_hull_meV_per_atom": 0, "cohesive_energy_eV_per_atom": 5.56, "band_gap_eV": 1.09, "gap_is_direct": false, "least_direct_gap_eV": 1.17, "density_g_per_cm3": 4.26, "volume_Å3_per_atom": 26.6, "magnetic_order": "none", "dimensions_of_bonding": 3, "is_polar": false, "nearest_neighbours_Å": {"Zr–S": 2.51, "Ba–S": 3.09}, "neighbours": {"Ba1": "12 S at 3.23 to 3.88 Å [BaS₁₂ cuboctahedron]", "Ba2": "9 S (7 at 3.09 to 3.46 and 2 at 3.89 Å)", "Zr": "6 S at 2.51 to 2.56 Å [ZrS₆ octahedron]", "S1 and S3": "2 Zr at 2.52 to 2.56 Å (162 to 167° apart) and 4 Ba (2 at 3.18 to 3.23 and 2 at 3.74 to 3.88 Å)", "S2 and S4": "2 Zr at 2.51 to 2.55 Å (160 to 175° apart) and 4 Ba at 3.30 to 3.49 Å", "S5": "1 Zr at 2.52 Å and 5 Ba (1 at 3.09, 2 at 3.26 and 2 at 3.89 Å)"}, "lowest_mixture_of_other_formulas": [{"formula": "Ba2ZrS4", "space_group": "I4/mmm", "share_of_atoms": 0.583, "formation_energy_eV_per_atom": -2.249, "structure_is_from": "the Materials Project"}, {"formula": "BaZrS3", "space_group": "Pnma", "share_of_atoms": 0.417, "formation_energy_eV_per_atom": -2.162, "structure_is_from": "the Materials Project"}], "energy_above_that_mixture_meV_per_atom": -1}, "measured": ["Measured at 153 K: a = 7.057 Å and c = 25.371 Å (Hung et al., Acta Crystallographica C, 1997; COD 2006288). The relaxed volume is 1.1% larger. In the measured cell, the relaxed fractional coordinates put every atom within 0.06 Å of its measured place.", "The measured band gap is 1.28 eV, presumably the direct gap, at room temperature, by photoluminescence, on a single crystal, taken here to be of the form with space group P4_2/mnm (Niu et al., arXiv:1806.09685, 2018).", "The measured thermal conductivity of the lattice is 0.45 ± 0.07 W/(m K), along c, at room temperature, by time-domain thermoreflectance, on a single crystal (Hoque et al., arXiv:2312.02534, 2023).", "The measured thermal conductivity of the lattice is 1.06 ± 0.14 W/(m K), in the basal plane, at room temperature, by time-domain thermoreflectance, on a single crystal (Hoque et al., arXiv:2312.02534, 2023).", "A measured gap includes the effects of vibrations and of spin–orbit coupling, which usually narrow it, and an optical one is lower again by the exciton's binding. Where the gap is indirect, a value that isn't said to be direct or indirect may be the lowest direct gap.", "Measured: band gap 1.28 eV (single crystal, 295 K, photoluminescence peak).", "Measured: volume 26.32 Å³/atom (153 K, diffraction)."], "notes_on_the_results": {"notes": ["Through its 12 S, Ba1 shares faces with 6 Ba and 8 Zr, and corners with 12 Ba. Through its 9 S, Ba2 shares faces with 5 Ba and 4 Zr, edges with 4 Ba, and corners with 8 Ba and 1 Zr. Through its 6 S, Zr shares faces with 8 Ba, and corners with 1 Ba and 5 Zr (Zr–S–Zr 160 to 175°).", "Another structure of this formula, a measured one (COD 2009500) in space group I4/mmm, lies 7 meV per atom above the crystal.", "The relaxed crystal is itself among the listed phases, one from the Materials Project, and the Materials Project or the COD lists a sample in its space group.", "No moments survive from a start with parallel spins.", "The band gap is indirect, from M to Γ. The least direct gap lies at Γ.", "At its size, the gap in r²SCAN+rVV10 is typically 20 to 40% too narrow, by our tests, and can be under half the real one."]}, "run_times": {"relaxation_and_ground_state": ["The learned potential PET-MAD, first guess at the structure, which DFT may not use (48 atoms): 22 s on 4 vCPUs (AMD EPYC).", "r²SCAN+rVV10 single point, 2 runs (48 atoms): 18 s (32 k-points) and 36 s (16 k-points, spin-polarised) on 16 vCPUs (AMD EPYC).", "r²SCAN+rVV10 relaxation (48 atoms, 16 k-points, 5 steps): 46 s on 16 vCPUs (Intel Xeon).", "r²SCAN+rVV10 single point with band energies, 2 runs (48 atoms, 16 k-points): 30 s (bands at 12 k-points) and 41 s (bands at 26 k-points) on 16 vCPUs (AMD EPYC).", "Together these used 47 vCPU-minutes."]}}